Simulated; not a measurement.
{"formula": "Sr3In2Sn4", "space_group": "C2/m", "property": "optical response and colour of a metal", "method": {"name": "r²SCAN", "program": "dft", "known_error": "In our tests on 21 metals, its reflectance near 633 nm missed the measured one by 4 percentage points in the median, but by 19 to 28 in copper, TiN and AuAl₂, and in an earlier test by 38 in VN."}, "notes": ["The spectrum is that of independent particles, without local fields or spin–orbit coupling. The free electrons' damping isn't calculated, but taken as 0.1 eV. The transitions between bands are smeared by 0.1 eV, and their lifetimes, which would smooth peaks and dips, are left out.", "A reflectance is a flat surface's at normal incidence, and the colour is that of its mirror reflection in daylight. They and ε are means over polarisations. The film is free-standing and has that mean ε, and the sunlight is AM1.5G. The sphere is far smaller than the wavelength, and a value for a range is a mean over photon energy.", "The lowest plasmon is taken as the first energy at which ε₁ rises through zero with an ε₂ under 2, or under 5 if that zero is sharp. The strongest peak of energy loss can lie far higher. Over 8 eV ε₁ often grazes zero, so the plasmon can be many eV wide, and another zero could have counted. Its energy hasn't been tested against measurement."], "structure": {"cell": {"a": 13.38, "b": 4.631, "c": 9.9, "beta": 111.02}, "sites": [["Sr", "2a", 0, 0, 0], ["Sr", "4i", 0.384, 0, 0.3133], ["In", "4i", 0.2979, 0, 0.6552], ["Sn", "4i", 0.0885, 0, 0.3884], ["Sn", "4i", 0.2989, 0, 0.955]], "relaxed_in": "r²SCAN", "starting_structure": "a calculated one from the Alexandria database"}, "values": {"unscreened_plasma_energy_of_free_electrons_eV": 1.64, "least_unscreened_plasma_energy_over_polarisations_eV": 0.84, "polarisation_of_plasmon_and_onset": "in the direction in which the crystal conducts best", "lowest_plasmon_eV": 11.62, "interband_onset_eV": null, "reflectance_percent": {"450 nm": 58, "550 nm": 53, "633 nm": 52, "650 nm": 52}, "permittivity_at_633_nm": {"ε1": 10, "ε2": 22}, "interband_ε2": {"0.5 eV": 14, "0.75 eV": 17, "1 eV": 19, "1.25 eV": 20, "1.5 eV": 22, "2 eV": 22, "3 eV": 18, "5 eV": 4.9}, "colour_CIELAB": {"L*": 78, "a*": 0, "b*": -4, "C*": 4}, "sunlight_absorbed_by_an_opaque_piece_percent": 48, "daylight_through_a_10_nm_film_percent": 18, "width_of_hyperbolic_range_eV": 0.0, "absorption_of_a_small_sphere_in_water_um2_per_um3": {"400 to 700 nm": 11, "700 to 1350 nm": 3.4}, "mean_interband_ε2_from_800_to_2500_nm": 19}, "ground_state": {"method": "r²SCAN", "program": "dft", "energy_above_hull_meV_per_atom": 37, "magnetic_order": "none"}, "notes_on_the_results": {"notes": ["The free electrons' plasma energy is 1.64 eV (2.4 at 22° from c, 1.3 along b and 0.8 at 43° from a). The plasmon is given for light polarised in the direction in which the crystal conducts best. That polarisation's ε₁ first rises through zero at 0.43 eV, but with an ε₂ of 29 that is too damped to count as a plasmon. The lowest zero that is sharp, or has little loss, is the plasmon at 11.62 eV.", "Up to 8 eV, the mean ε₂ of the transitions between bands has a local peak of 26 at 2.5 eV. For light polarised in the direction in which the crystal conducts best, the ε₂ of the transitions between bands is already over 1 at 0.3 eV, the lowest energy that is looked at, so no onset is given. A clear window, in which it stays under 1 just above the plasmon, is looked for only where the plasmon lies under 5 eV.", "At 633 nm, by axis, ε is −0.32 + 24i at 5° from c, 12 + 19i nearly perpendicular to the bc plane and 19 + 22i along b. Depending on the polarisation, the reflectance runs from 47 to 57%, a contrast of 10 points.", "The absorption of a small sphere of it in water has no strong, clear peak between 0.5 and 5 eV, but rises to 106 μm² per μm³ by 5 eV. The sphere's plasmon needs ε₁ near −3.5 and a small ε₂.", "From 1.86 eV to 2.24 eV, ε₁ is negative for one polarisation and positive for another, and that is the widest of several such stretches. But to count as hyperbolic it has to be larger in size than ε₂ in both, and no such range is 0.05 eV wide. Within that stretch it comes nearest at 2.16 eV, where ε is −1.0 + 21i at 9° from c and 16 + 27i along b."]}, "run_times": {"this_property": ["r²SCAN single point with independent-particle optics (9 atoms, 240 k-points, 149 bands, k·p interpolation between the k-points): 58 s on 16 vCPUs (AMD EPYC)."]}}